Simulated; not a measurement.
{"material": "amorphous SiO₂/largely crystalline HfO₂ with an oxide layer of 50% Na and 50% Nb", "family": "dipole layers between amorphous silica and largely crystalline hafnia", "design": {"dopant": "Na", "codopant": "Nb", "share": 50}, "added_cations_1e14_per_cm2": {"Na": 3.63, "Nb": 3.63}, "method": "Learned potentials made this structure. NEP89 quenched the two films, and PET-MAD relaxed them, and then, with every mass set to 25 u, melted the middle of the stack at 5000 K, held it at 3200 K for 4.5 ps, cooled it to 1400 K in 9 ps and then to 100 K, and relaxed it. r²SCAN at 500 eV (PAW, Γ point, dipole correction) then relaxed it for up to 12 steps, towards 0.12 eV/Å. Atoms tagged 0 stayed where the potentials put them, and those tagged 2 moved as one body. The undoped stacks' and crystalline oxides' values were calculated beforehand in the DFT code, with the same PAW files. A threshold shift is the vacuum step of a blank, which is the same stack with a layer of HfO₂, less this stack's.", "check_against_measurements": "This method missed its check: for six elements, differences between mean shifts were 0.32 V off, where 0.25 was allowed and predicting no change gives 0.44. That supports a large change's direction, and not its size. The other quantities are unchecked. No measured shift was compared for Na. No measured shift was compared for Nb.", "limits": "There is no silicon channel, gate metal or fixed charge, and the layer was put at the interface by hand. The potentials have no explicit long-range electrostatics. PET-MAD's energies favour large dipoles more than r²SCAN's do, so it probably exaggerates differences between layers. The slab's free faces can set its gap. The melt's height is fixed by an assumed volume for each oxide, which the added thickness mostly repeats.", "note": "This is one small glass. Its step scatters from glass to glass by 0.6 to 1.2 V, depending on the layer, so only the mean of many is a prediction. A state's shares are as the DFT code divides it among the atoms, and another division would give other shares.", "zero_of_the_shifts": "The blank only adds HfO₂ to HfO₂, which should shift nothing, yet its vacuum step lies 0.26 ± 0.05 V from that of the stack with no layer, for an unknown cause. So the zero of these shifts is unsure by about that much, and those from the blank were mostly more negative than the measured ones.", "threshold_shift_of_all_cells_V": {"mean": -1.181, "standard_error": 0.086, "cells": 126, "mean_from_the_stack_with_no_layer": -0.92}, "r2SCAN": {"vacuum_step_hafnia_less_silica_eV": -0.893, "slab_gap_eV": 3.453, "highest_filled_state_shares": {"O": 0.95, "Si": 0.0, "Hf": 0.05, "Na": 0.0, "Nb": 0.0}, "lowest_empty_state_shares": {"O": 0.32, "Si": 0.0, "Hf": 0.08, "Na": 0.0, "Nb": 0.59}, "threshold_shift_V": -0.699, "largest_force_left_eV_per_angstrom": 0.552, "dopants": {"Na": {"effective_coordination_number": 4.89, "oxygen_bond_angstrom": 2.438, "share_of_its_oxygens_on_Si": 0.55, "share_of_its_oxygens_on_Hf": 0.5}, "Nb": {"effective_coordination_number": 4.69, "oxygen_bond_angstrom": 1.93, "share_of_its_oxygens_on_Si": 0.3, "share_of_its_oxygens_on_Hf": 0.7}}, "Si_O_Si_bridges": 43, "oxygens_on_one_Si": 11, "O_O_bonds": 0}, "structure_from_the_learned_potentials": {"cell_angstrom": [10.5, 10.5, 29.0], "elements": "O O O Si O Si O Si O O O Si Si O Si O Si O O Si O O O Si Si O O O Si Si O Si O Si O Si O Si O Si O O Si O Si O O O O Si O O O O O O O O O O Si O Si O Si O O O O O Si O O O O O Hf O Hf Hf Hf Hf O O O O Hf O O Hf O O Hf O O Hf O O Hf O O O Hf O O O O Hf O Hf Hf O O O Hf O Hf O Hf O Hf O O Hf O O O O O O O O O O Hf Hf O Hf O Hf O O Hf O O Na Na O O O O Nb O O O Na O O Nb Nb O Na Nb O", "tags": "00010110010111000001011011011100011010101001101101001010110000110101000111112111221121212222221222112111212122122211121211122221211211212212211211111111111111111111", "positions_angstrom": [[5.747, 2.725, 7.694], [1.735, 3.892, 5.725], [0.318, 4.396, 7.872], [6.3, 3.026, 9.199], [6.294, 5.914, 7.554], [4.685, 1.023, 13.141], [1.542, 6.147, 9.23], [0.259, 4.372, 6.244], [9.318, 0.576, 5.463], [8.829, 7.758, 11.92], [5.131, 6.697, 5.458], [4.46, 4.708, 11.234], [0.33, 5.001, 9.389], [8.64, 2.267, 11.789], [8.843, 1.992, 6.124], [10.344, 5.91, 5.841], [7.461, 5.685, 8.656], [9.013, 8.357, 6.103], [1.593, 8.544, 7.827], [7.677, 8.786, 12.434], [6.5, 4.325, 5.503], [5.092, 3.664, 10.088], [2.989, 4.153, 11.531], [5.953, 2.95, 6.105], [1.573, 7.787, 9.292], [6.316, 7.867, 12.129], [3.918, 0.04, 8.69], [0.228, 3.597, 10.23], [10.153, 7.096, 11.318], [4.162, 8.927, 9.041], [9.634, 3.344, 5.634], [9.035, 6.769, 6.305], [1.346, 0.962, 8.496], [10.172, 2.377, 11.182], [0.861, 2.252, 12.279], [6.416, 5.857, 5.924], [7.463, 9.157, 13.986], [2.049, 9.017, 6.345], [6.867, 1.695, 9.933], [10.226, 0.905, 8.527], [7.084, 6.552, 9.951], [4.352, 7.884, 7.797], [3.193, 3.701, 6.453], [9.761, 5.873, 10.284], [5.852, 7.308, 10.68], [0.735, 9.336, 5.487], [2.905, 8.44, 9.944], [0.866, 4.974, 14.281], [9.304, 1.963, 7.693], [1.808, 6.399, 13.706], [8.743, 6.346, 7.878], [9.842, 10.011, 7.8], [1.818, 9.997, 14.808], [4.4, 3.028, 5.54], [7.757, 10.169, 11.537], [3.531, 5.275, 6.934], [3.624, 10.478, 12.414], [6.068, 1.445, 12.398], [7.236, 1.981, 5.788], [2.794, 10.474, 6.452], [9.833, 9.723, 6.2], [7.792, 6.409, 5.35], [7.37, 1.249, 11.439], [8.472, 7.307, 17.494], [3.943, 6.858, 6.56], [10.056, 1.063, 10.138], [7.516, 4.09, 8.973], [5.43, 4.706, 12.538], [2.828, 7.73, 5.747], [3.059, 2.506, 7.575], [2.815, 0.906, 7.805], [5.49, 8.705, 9.901], [9.273, 7.184, 14.921], [6.65, 10.22, 16.889], [2.047, 0.559, 18.847], [9.875, 9.623, 16.393], [0.422, 5.566, 23.22], [2.123, 2.827, 20.052], [7.041, 0.302, 18.738], [9.543, 8.951, 18.275], [2.174, 8.23, 22.115], [7.421, 5.566, 23.22], [10.467, 2.788, 17.8], [2.819, 7.731, 13.002], [7.423, 6.819, 21.636], [1.043, 5.452, 17.58], [9.172, 8.23, 22.118], [5.329, 0.388, 19.596], [7.42, 4.095, 21.832], [5.669, 2.979, 22.122], [0.421, 9.345, 21.832], [9.17, 4.418, 23.647], [7.423, 0.314, 23.226], [7.42, 1.568, 21.644], [4.19, 2.119, 17.601], [0.422, 0.313, 23.226], [5.676, 9.667, 23.647], [2.172, 4.416, 23.649], [4.164, 5.411, 19.905], [9.343, 0.307, 19.041], [7.424, 9.347, 21.829], [7.405, 8.891, 19.064], [7.557, 6.808, 19.324], [5.129, 4.052, 15.615], [5.667, 1.611, 23.598], [7.112, 5.048, 17.886], [2.17, 6.859, 23.587], [0.489, 6.365, 19.363], [5.672, 6.861, 23.59], [3.92, 5.566, 23.218], [3.717, 1.567, 19.428], [3.918, 4.093, 21.83], [9.17, 9.665, 23.65], [9.173, 1.609, 23.598], [0.623, 4.183, 16.197], [0.816, 8.071, 18.428], [6.108, 9.087, 15.427], [2.169, 1.606, 23.6], [2.19, 3.474, 13.48], [5.669, 4.42, 23.644], [0.462, 1.623, 19.442], [5.106, 3.456, 19.786], [4.613, 6.254, 10.69], [2.17, 2.976, 22.125], [0.421, 6.818, 21.634], [3.922, 6.819, 21.634], [2.174, 9.664, 23.645], [9.342, 7.746, 20.026], [9.174, 6.859, 23.592], [5.621, 6.778, 19.791], [2.309, 6.027, 19.936], [0.421, 1.566, 21.643], [9.116, 4.351, 16.429], [4.179, 5.194, 17.954], [9.17, 2.978, 22.124], [5.408, 3.684, 17.644], [3.919, 1.567, 21.642], [5.674, 8.23, 22.116], [9.138, 5.298, 19.346], [3.924, 0.313, 23.225], [3.926, 9.346, 21.831], [7.247, 2.438, 18.108], [8.066, 6.058, 15.948], [0.422, 4.093, 21.832], [1.785, 2.818, 15.337], [2.97, 2.119, 10.599], [2.533, 1.024, 16.418], [9.25, 2.838, 19.993], [3.84, 2.333, 13.472], [10.146, 9.489, 13.359], [0.378, 8.226, 10.316], [10.462, 8.685, 14.897], [1.459, 7.372, 15.009], [3.174, 5.41, 13.918], [7.306, 4.915, 14.372], [0.938, 10.143, 11.714], [6.195, 6.912, 15.443], [4.987, 0.035, 14.422], [8.71, 3.668, 18.359], [5.534, 5.284, 14.356], [0.718, 6.579, 12.409], [2.728, 7.011, 17.016], [3.238, 9.213, 14.014], [4.148, 8.473, 15.502]]}, "structure_after_r2SCAN": {"cell_angstrom": [10.5, 10.5, 29.0], "elements": "O O O Si O Si O Si O O O Si Si O Si O Si O O Si O O O Si Si O O O Si Si O Si O Si O Si O Si O Si O O Si O Si O O O O Si O O O O O O O O O O Si O Si O Si O O O O O Si O O O O O Hf O Hf Hf Hf Hf O O O O Hf O O Hf O O Hf O O Hf O O Hf O O O Hf O O O O Hf O Hf Hf O O O Hf O Hf O Hf O Hf O O Hf O O O O O O O O O O Hf Hf O Hf O Hf O O Hf O O Na Na O O O O Nb O O O Na O O Nb Nb O Na Nb O", "tags": "00010110010111000001011011011100011010101001101101001010110000110101000111112111221121212222221222112111212122122211121211122221211211212212211211111111111111111111", "positions_angstrom": [[5.747, 2.725, 7.694], [1.735, 3.892, 5.725], [0.318, 4.396, 7.872], [6.312, 3.013, 9.187], [6.294, 5.914, 7.554], [4.693, 1.082, 13.088], [1.553, 6.15, 9.202], [0.259, 4.372, 6.244], [9.318, 0.576, 5.463], [8.883, 7.784, 11.944], [5.131, 6.697, 5.458], [4.473, 4.746, 11.085], [0.341, 5.004, 9.4], [8.666, 2.245, 11.799], [8.843, 1.992, 6.124], [10.344, 5.91, 5.841], [7.461, 5.685, 8.656], [9.013, 8.357, 6.103], [1.593, 8.544, 7.827], [7.686, 8.771, 12.431], [6.5, 4.325, 5.503], [5.042, 3.638, 9.984], [2.982, 4.249, 11.412], [5.953, 2.95, 6.105], [1.562, 7.784, 9.269], [6.336, 7.847, 12.097], [3.918, 0.04, 8.69], [0.188, 3.588, 10.199], [10.21, 7.192, 11.279], [4.156, 8.928, 9.041], [9.634, 3.344, 5.634], [9.035, 6.769, 6.305], [1.346, 0.962, 8.496], [10.19, 2.364, 11.174], [0.912, 2.327, 12.244], [6.416, 5.857, 5.924], [7.517, 9.086, 14.001], [2.049, 9.017, 6.345], [6.898, 1.692, 9.915], [10.226, 0.905, 8.527], [7.121, 6.585, 9.932], [4.352, 7.884, 7.797], [3.193, 3.701, 6.453], [9.823, 5.891, 10.34], [5.872, 7.334, 10.636], [0.735, 9.336, 5.487], [2.884, 8.454, 9.94], [1.063, 5.263, 14.019], [9.304, 1.963, 7.693], [2.08, 6.631, 13.498], [8.743, 6.346, 7.878], [9.842, 10.011, 7.8], [1.893, 10.198, 14.721], [4.4, 3.028, 5.54], [7.717, 10.171, 11.561], [3.531, 5.275, 6.934], [3.63, 10.562, 12.367], [6.064, 1.531, 12.344], [7.236, 1.981, 5.788], [2.794, 10.474, 6.452], [9.833, 9.723, 6.2], [7.792, 6.409, 5.35], [7.383, 1.258, 11.438], [7.806, 8.02, 16.918], [3.943, 6.858, 6.56], [10.068, 1.057, 10.136], [7.516, 4.09, 8.973], [5.496, 4.703, 12.318], [2.828, 7.73, 5.747], [3.059, 2.506, 7.575], [2.815, 0.906, 7.805], [5.5, 8.736, 9.881], [9.646, 7.396, 14.932], [6.851, 10.651, 16.752], [1.922, 0.99, 18.51], [9.728, 10.17, 15.914], [0.283, 6.047, 22.788], [1.994, 3.34, 19.618], [6.92, 0.782, 18.639], [9.177, 9.467, 17.72], [2.034, 8.712, 21.683], [7.282, 6.048, 22.788], [10.312, 3.16, 17.405], [3.236, 7.83, 12.884], [7.284, 7.3, 21.204], [0.952, 5.739, 17.335], [9.032, 8.711, 21.686], [5.11, 0.748, 19.284], [7.281, 4.576, 21.4], [5.53, 3.46, 21.69], [0.282, 9.826, 21.4], [9.031, 4.9, 23.215], [7.284, 0.795, 22.794], [7.28, 2.049, 21.212], [4.127, 2.505, 17.214], [0.283, 0.794, 22.794], [5.537, 10.148, 23.215], [2.033, 4.898, 23.218], [3.942, 5.858, 19.461], [9.219, 0.716, 18.73], [7.285, 9.829, 21.397], [7.148, 9.33, 18.888], [7.37, 7.256, 18.9], [5.555, 4.149, 15.26], [5.527, 2.092, 23.166], [7.048, 5.476, 17.474], [2.031, 7.34, 23.156], [0.345, 6.944, 18.905], [5.532, 7.343, 23.158], [3.781, 6.048, 22.786], [3.59, 2.033, 19.038], [3.779, 4.574, 21.398], [9.03, 10.146, 23.218], [9.034, 2.09, 23.166], [0.546, 4.54, 15.9], [0.397, 8.439, 17.587], [6.216, 9.256, 15.526], [2.03, 2.088, 23.169], [2.238, 3.584, 13.351], [5.53, 4.902, 23.212], [0.326, 2.052, 19.044], [4.985, 3.853, 19.428], [4.626, 6.29, 10.54], [2.03, 3.457, 21.693], [0.282, 7.299, 21.203], [3.783, 7.3, 21.202], [2.035, 10.146, 23.213], [9.218, 8.252, 19.518], [9.035, 7.341, 23.16], [5.464, 7.079, 19.352], [2.284, 7.033, 19.331], [0.282, 2.047, 21.211], [9.027, 4.728, 16.029], [4.036, 5.51, 17.536], [9.03, 3.46, 21.692], [5.354, 4.048, 17.308], [3.779, 2.049, 21.211], [5.535, 8.712, 21.684], [9.027, 5.824, 18.87], [3.785, 0.795, 22.793], [3.787, 9.828, 21.399], [7.148, 2.881, 17.854], [8.028, 6.434, 15.521], [0.282, 4.574, 21.401], [1.716, 3.093, 15.194], [3.096, 2.113, 10.647], [2.458, 1.289, 16.188], [9.164, 3.34, 19.603], [3.835, 2.398, 13.411], [10.298, 9.621, 13.115], [0.31, 8.283, 10.168], [10.632, 9.044, 14.735], [1.795, 7.722, 14.751], [3.4, 5.552, 13.772], [7.433, 5.573, 13.812], [1.344, 10.047, 11.566], [6.006, 7.086, 15.18], [5.066, 0.086, 14.334], [8.594, 4.132, 17.959], [5.566, 5.52, 14.052], [0.974, 6.896, 12.229], [2.722, 7.338, 16.842], [3.348, 9.269, 14.082], [4.22, 8.783, 15.702]]}, "run_times": ["melt and quench of 2 cells with the learned potential PET-MAD, 64 runs (164 atoms): 2,143 to 8,063 s each on 4 vCPUs (AMD EPYC, Intel Xeon).", "r²SCAN relaxation, 127 runs (164 atoms): 98 to 1,112 s each on 16 vCPUs (AMD EPYC, Intel Xeon).", "HSE06 single point, 3 runs (164 atoms): 463 to 929 s each on 16 vCPUs (AMD EPYC, Intel Xeon)."]}